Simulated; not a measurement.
{"formula": "PtB", "space_group": "P-3m1", "property": "relaxed structure and formation energy", "method": {"name": "r²SCAN", "program": "our DFT code", "known_error": "On alloys and other crystals with few anions or none in our tests, it missed measured formation enthalpies by 0.05 eV per atom and volumes by 1.5% on average. Its competing phases and elements may have used one too. Put on one zero, their energies agreed within 0.13 meV per atom in nine of ten, but about one magnetic run in fifty ended in another state."}, "notes": ["A learned potential took the relaxation's first steps, and DFT finished it. No distortion of lower symmetry was looked for, except any that an order of spins or orbitals brings, so the crystal may be unstable against one.", "The values with spin–orbit coupling rest on a further run, with no atom moved. All the others leave it out. In our tests on six compounds, our DFT code and VASP differed by 0.01 eV per atom on average in the coupling's effect on the formation energy.", "The hull is built from a list of measured and predicted phases of these elements, in the same method. Most of those were relaxed by a learned potential and then loosely by DFT, which in a few left the potential's cell as it was.", "In our tests the cohesive energies of 22 transition metals missed by 0.4 eV per atom on average, and a compound carries its elements' errors in proportion.", "The states at the Fermi level are averaged over about 0.1 eV.", "The formation energy is relative to fcc Pt and α-rhombohedral B."], "values": {"formation_energy_eV_per_atom": -0.205, "energy_above_hull_meV_per_atom": 9, "cohesive_energy_eV_per_atom": 6.14, "band_gap_eV": 0.0, "states_at_fermi_level_per_eV_per_atom": 0.08, "unenhanced_sommerfeld_coefficient_mJ_per_K2_per_mol_of_atoms": 0.2, "density_g_per_cm3": 14.73, "volume_Å3_per_atom": 11.61, "magnetic_order": "none", "formation_energy_with_spin_orbit_eV_per_atom": -0.191, "band_gap_with_spin_orbit_eV": 0.0, "states_at_fermi_level_with_spin_orbit_per_eV_per_atom": 0.08, "dimensions_of_bonding": 3, "is_polar": false, "nearest_neighbours_Å": {"B–B": 2.04, "Pt–B": 2.12}, "neighbours": {"Pt": "4 B (3 at 2.12 and 1 at 2.14 Å) and 3 Pt at 2.93 Å [PtB₄, all to one side, with angles of 57 and 93°]", "B": "3 B at 2.04 Å and 4 Pt (3 at 2.12 and 1 at 2.14 Å)"}, "lowest_mixture_of_other_formulas": [{"formula": "Pt2B", "space_group": "Pnnm", "share_of_atoms": 0.75, "formation_energy_eV_per_atom": -0.285, "structure_is_by_analogy": true}, {"formula": "B", "share_of_atoms": 0.25}], "energy_above_that_mixture_meV_per_atom": 9}, "measured": ["Measured on PtB (hexagonal, P63/mmc): density 17.25 g/cm³ (theoretical density).", "Measured on PtB (hexagonal, P63/mmc): density 17.25 g/cm³ (theoretical density from lattice).", "Measured on PtB (P63/mmc): density 17.253 g/cm³ (X-ray).", "Measured on BPt (P63/mmc): volume 9.91 Å³/atom (diffraction)."], "structure": {"cell": {"a": 3.089, "c": 5.619}, "sites": [["Pt", "2d", "1/3", "2/3", 0.2072], ["B", "2d", "1/3", "2/3", 0.5874]], "relaxed_in": "r²SCAN", "before_relaxation": {"source": "a calculated one from the Open Quantum Materials Database", "space_group": "P-3m1", "cell": {"a": 3.103, "c": 5.648}, "sites": [["Pt", "2d", "1/3", "2/3", 0.2072], ["B", "2d", "1/3", "2/3", 0.5866]]}}, "notes_on_the_results": {"notes": ["Another structure of this formula, one from the Materials Project in space group P6_3/mmc, lies 238 meV per atom above the crystal.", "The relaxed crystal is itself among the listed phases, one from OQMD.", "No lower state came from starting with parallel spins.", "Its electrons could fill whole bands, but these overlap the next by at least 1.49 eV."]}, "run_times": {"relaxation_and_ground_state": ["The learned potential PET-MAD, first guess at the structure, which DFT may not use (4 atoms): 14 s on 4 vCPUs (AMD EPYC).", "Our DFT code, r²SCAN single point, 4 runs (4 atoms): from 4 s (972 k-points, light settings) to 6 s (972 k-points, spin-polarised, light settings) on 4 vCPUs (AMD EPYC), summing to 20 s.", "Our DFT code, r²SCAN relaxation (4 atoms, 972 k-points, 6 steps): 10 s on 4 vCPUs (AMD EPYC).", "Our DFT code, r²SCAN relaxation (4 atoms, 5,292 k-points, 4 steps): 9 s on 16 vCPUs (AMD EPYC).", "Our DFT code, r²SCAN single point with band energies (4 atoms, 1,125 k-points, bands at 493 k-points): 7 s on 4 vCPUs (AMD EPYC).", "Our DFT code, r²SCAN single point with density of states (4 atoms, 3,610 k-points): 13 s on 4 vCPUs (AMD EPYC).", "Our DFT code, r²SCAN+SOC single point with density of states (4 atoms, 3,610 k-points): 11 s on 16 vCPUs (AMD EPYC).", "Together these used 9.6 vCPU-minutes."]}}